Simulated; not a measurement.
{"formula": "TiRhCuSn", "space_group": "F-43m", "property": "band gap", "method": {"name": "HSE06, without phonons or spin–orbit coupling, but for the values that name the coupling", "program": "dft", "known_error": "In our tests on 13 compounds of Ru, Rh or Os without moments, to which it gave under 2.3 eV, HSE06's gap was always wider than the measured one, by 0.35 eV on average."}, "notes": ["HSE06's band edges were sought on its k-mesh, at points where the ground state's bands lie at or near their edges, and where its own levels pointed to a narrower gap. So a place that symmetry doesn't fix is usually taken from those bands, and is only rough.", "The change that spin–orbit coupling makes to the gap is from HSE06 made self-consistent with it.", "Coordinates of k are in the reciprocal axes of the conventional cell.", "The remaining notes are on the crystal's structure and ground state.", "r²SCAN puts grey tin, the reference for Sn, about 0.1 eV per atom too far below white tin, the metal (against the real difference in Mehl et al., arXiv:2010.07168). So a metal's formation energy can be about 0.1 eV too high for each Sn atom, as our fit to measured intermetallics also finds, with a wide scatter. That changes its energy above the hull only where elemental Sn is a competing phase."], "caution": "The crystal's structure or ground state is in some doubt; see the notes after the results.", "values": {"band_gap_eV": 0.28, "gap_type": "indirect", "valence_top_at": "near k = (0.38, 0.38, 0.01)", "conduction_bottom_at": "X", "least_direct_gap_eV": 1.51, "least_direct_gap_at": "near k = (0.58, 0.21, 0)", "band_gap_with_spin_orbit_eV": 0.29, "least_direct_gap_with_spin_orbit_eV": 1.46}, "structure": {"cell": {"a": 6.261}, "sites": [["Ti", "4a", 0, 0, 0], ["Rh", "4c", 0.25, 0.25, 0.25], ["Cu", "4d", 0.75, 0.75, 0.75], ["Sn", "4b", 0.5, 0.5, 0.5]], "relaxed_in": "r²SCAN", "starting_structure": "a calculated one from the Open Quantum Materials Database"}, "ground_state": {"method": "r²SCAN", "program": "dft", "energy_above_hull_meV_per_atom": 52, "band_gap_eV": 0.0, "band_gap_with_spin_orbit_eV": 0.0, "magnetic_order": "none"}, "notes_on_the_results": {"notes": ["The remaining notes are on the crystal's structure and ground state.", "The ground state's bands, in r²SCAN, touch or overlap only slightly, and that functional can close a real gap."]}, "run_times": {"this_property": ["HSE06 single point with band energies, 2 runs (4 atoms, bands at 2 k-points): 7 s (4×4×4 k-mesh) and 15 s (6×6×6 k-mesh) on 16 vCPUs (AMD EPYC).", "HSE06+SOC single point with band energies (4 atoms, 4×4×4 k-mesh, bands at 2 k-points): 32 s on 16 vCPUs (AMD EPYC).", "Together these used 14 vCPU-minutes."]}}